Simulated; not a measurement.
{"formula": "Ag7RhF12", "space_group": "R-3", "property": "Bader charges", "method": {"name": "r²SCAN, with Bader's analysis of the density", "program": "our DFT code", "known_error": "In our tests on over 100 crystals, our DFT code's and VASP's mean charges of an element differed by 0.01 e in the median, and by about 0.3 e at most, in perchlorates, where our DFT code's match a calculation with all the electrons."}, "notes": ["Sites are numbered by element in the order of the structure's list, and are given only where an element's atoms differ by 0.05 e or more.", "A Bader charge is not an oxidation state: in a salt it's usually smaller, and in an alloy it also counts how the atoms share the space.", "Our own script averages the atoms' charges, and gives any maximum of the density on a bond between two like atoms of a non-metal or metalloid to those atoms.", "Electrons between the atoms, as in an electride, count as an atom's unless the density has a maximum there.", "The remaining notes are on the crystal's structure and ground state.", "Without a U, r²SCAN can turn an insulating oxide or halide with moments into a metal.", "r²SCAN can give a metal moments that are too large, or that the real one lacks, and can choose the wrong order."], "caution": "The crystal's structure or ground state is in some doubt; see the notes after the results.", "structure": {"cell": {"a": 12.58, "c": 6.51}, "sites": [["Ag", "3a", 0, 0, 0], ["Ag", "18f", -0.0044, 0.4281, 0.1776], ["Rh", "3b", 0, 0, 0.5], ["F", "18f", 0.0116, 0.1293, 0.6831], ["F", "18f", 0.0477, 0.4284, 0.78]], "relaxed_in": "r²SCAN", "starting_structure": "a calculated one from the Alexandria database"}, "values": {"mean_charges_e": {"Ag": 0.89, "Rh": 1.77, "F": -0.67}, "charges_of_unlike_sites_e": {"Ag1": 0.84, "Ag2": 0.9}, "mean_basin_volumes_Å3": {"Ag": 18.0, "Rh": 11.3, "F": 13.4}}, "ground_state": {"method": "r²SCAN", "program": "our DFT code", "energy_above_hull_meV_per_atom": 70, "magnetic_order": "ferromagnetic"}, "notes_on_the_results": {"notes": ["The remaining notes are on the crystal's structure and ground state.", "The Rh ions lie on a symmetry axis and, by a rough count from the net moment, may have their d level partly filled, and no run started from a Jahn–Teller distortion that alternates from ion to ion. So r²SCAN could have missed a gap that needs such a distortion, or an order of the orbitals or charges."]}, "run_times": {"this_property": ["Our DFT code, r²SCAN single point with Bader charges (20 atoms, 320 k-points, spin-polarised): 42 s on 16 vCPUs (AMD EPYC)."]}}